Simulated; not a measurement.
{"formula": "SrGa2O4", "space_group": "P2_1/c", "property": "point defect", "of": {"defect": "Sr on Ga's site", "site": ["Ga", "4e", 0.2945, 0.1078, 0.6206]}, "method": {"name": "r²SCAN supercell at one k-point, searched from several starting structures in PBEsol, corrected for its size, and set against HSE06's band edges", "program": "VASP 6.6.1, with our DFT code for the band edges and the permittivity, and pydefect 0.10.1 for the correction", "known_error": "This sort of defect wasn't checked systematically, but donors' levels deeper than 0.1 eV were 0.4 eV from measured ones on average, and anion vacancies' 0.6 eV; formation energies were 0.5 eV off for Schottky and Frenkel pairs, nearly all in halides, and a like calculation of neutral oxygen vacancies was 0.8 eV off."}, "notes": ["Only the nearest neighbours are listed, so longer bonds may be left out.", "The remaining notes are on the crystal's structure and ground state.", "The gap in r²SCAN is typically 20 to 30% too narrow, by our tests."], "caution": "Some of these results are doubtful; see the notes after them.", "structure": {"cell": {"a": 8.387, "b": 8.99, "c": 10.687, "beta": 93.98}, "sites": [["Sr", "4e", 0.0041, 0.2119, 0.3692], ["Sr", "4e", 0.4639, 0.7374, 0.151], ["Ga", "4e", 0.1777, 0.0559, 0.1402], ["Ga", "4e", 0.2201, 0.5645, 0.3697], ["Ga", "4e", 0.2945, 0.1078, 0.6206], ["Ga", "4e", 0.3043, 0.5948, 0.8901], ["O", "4e", 0.0212, 0.0114, 0.8203], ["O", "4e", 0.1524, 0.2439, 0.076], ["O", "4e", 0.2173, 0.5647, 0.0419], ["O", "4e", 0.2261, 0.7495, 0.2926], ["O", "4e", 0.2594, 0.5859, 0.5395], ["O", "4e", 0.2829, 0.0792, 0.2983], ["O", "4e", 0.3516, 0.0585, 0.7859], ["O", "4e", 0.4903, 0.161, 0.5669]], "relaxed_in": "r²SCAN", "starting_structure": "a calculated one from the Materials Project"}, "values": {"stable_charges": null, "transition_levels": null, "formation_energy_with_fermi_level_at_valence_band_top_eV": null, "formation_energy_with_fermi_level_in_mid_gap_eV": null}, "ground_state": {"method": "r²SCAN", "program": "our DFT code", "energy_above_hull_meV_per_atom": 0, "magnetic_order": "none"}, "notes_on_the_results": {"notes": ["Charges from +3 to −1 were calculated, in a supercell of 112 atoms whose images lie 12.3 Å apart. There, at one mean-value k-point, away from Γ, VASP relaxed 21 defect structures with PBEsol, and then, with r²SCAN, the best at each charge that the defect held. A relaxation stops, often at its first step in the second functional, once it is predicted to gain under 4 meV more in the first or 8 meV in the second, and that gain is counted. One that runs out of steps may have up to 50 meV left. The size correction (after Kumagai and Oba) uses a static permittivity of 8.4 to 11.0 by axis. Of three sites it is on the one that is lowest at a charge of −1, by 0.38 and 0.39 eV in PBEsol. Its other charges were started only there, and on another site its levels may differ. Of the four sites that Ga has, only three were calculated.", "The band edges are HSE06's, by our DFT code, 4.9 eV apart. Aligned by the mean electrostatic potential, HSE06's valence-band top lies 0.77 eV below r²SCAN's, and its conduction-band bottom 0.33 eV above r²SCAN's, whose gap is 3.83 eV with the supercell's settings. Unless it is said below, a deep level stays put while those edges move, so its depth changes by that edge's shift.", "The defect's levels aren't settled, since at a charge of +1 a run didn't finish or didn't settle.", "The study goes on without counting those runs of the defect, so none of the numbers below is settled. As the Fermi level rises through the gap, the defect's charge goes from +2 to 0, then −1. (+2/0) isn't settled: it comes out 1.11 eV above the valence-band top and 3.83 eV below the conduction-band bottom, but would move towards the trapped hole's level by as much as that one is too deep, divided by its change of charge. The crossing (+2/−1) doesn't depend on that, and lies 1.44 eV above the valence-band top. (0/−1) lies 2.09 eV above the valence-band top and 2.84 eV below the conduction-band bottom: its hole traps itself on a single O (one with 1 Ga and 3 Sr neighbours). That comes from the closed shell's own orbital, counted from the band edge, which avoids the self-interaction that spreads such a carrier. This level moves with that edge, so HSE06's shift is no part of its depth. A missing state could only deepen the acceptor level.", "At a charge of −1, it has 5 O at 2.32 to 2.77 Å, where Ga had 4 O at 1.83 to 1.86 Å, and lies 0.6 Å off the site, and one O atom has moved 1.2 Å away from the defect's site. At a charge of +2, with one unpaired electron and 92% of the atoms' spin on two O, it has 6 O at 2.34 to 2.81 Å, where Ga had 4 O at 1.83 to 1.86 Å, and lies 1.3 Å off the site, and 3 O atoms have moved 1.2 to 1.5 Å off their sites, and two O have formed a bond of 1.35 Å. At a charge of 0 the defect has the trapped hole. 76% of its orbital is on one O, with 14% on another O nearby. The first O's bond to Ga, of 1.81 Å, lengthens by 0.06 Å, and its 3 bonds to Sr, of 2.37 to 2.81 Å, lengthen by between 0.10 and 0.45 Å. The O moves 0.32 Å relative to those neighbours.", "Formation energy, not settled: 2.35 eV with the Fermi level in mid-gap (0.51 eV at the valence-band top and −0.12 eV at the conduction-band bottom), under the conditions of growth that favour the defect most, with chemical potentials, counted from the elements at 0 K, of −5.22 eV for Sr and −3.80 eV for Ga, in equilibrium with O₂ gas at 1000 K and 1 bar and solid Sr₃Ga₄O₉ from the Materials Project. Under the conditions that favour it least, it costs 1.80 eV more. Where the energy is below zero, the defect would form until it had moved the Fermi level.", "At a charge of 0 the defect can capture an electron from the conduction-band bottom, which frees 2.84 eV. Its luminescence isn't settled, since its levels aren't, so these numbers are only for information. The atoms then move, by 5.6 amu^½ Å in mass-weighted distance, and give 1.43 eV to phonons, so the emission peaks at 1.41 eV. Of that relaxation, 0.36 eV is the correction for the cell's size, mostly for the ions' polarisation beyond it. The motion and its forces are only those within the cell. By the forces that set off that motion, the phonons' mean energy is 42 meV, and so the Huang–Rhys factor is 34. That makes the band 0.58 eV wide at half its height in the cold, and 0.71 eV at 300 K. The two states' parabolas cross 0.35 eV up, which is the classical barrier to capture without light. Any error in HSE06's gap passes into these energies.", "At a charge of +1 at least one starting structure didn't settle, or rearranged the whole cell, and is left out."]}, "run_times": {"this_property": ["Our DFT code, r²SCAN single point (56 atoms, 12 k-points): 14 s on 16 vCPUs (AMD EPYC).", "Our DFT code, HSE06 single point (56 atoms, 8 k-points): 3.0 min on 32 vCPUs (AMD EPYC).", "Our DFT code, r²SCAN single point with band energies (56 atoms, 30 k-points, bands at 4 k-points): 21 s on 16 vCPUs (AMD EPYC).", "Our DFT code, r²SCAN DFPT Γ-point phonons, permittivity and Born charges with their ground state (56 atoms, 12 k-points, further k-points of its own for the field's response): 7.0 min on 16 vCPUs (AMD EPYC).", "pydefect, finite-size charge corrections, 32 runs: 2 to 4 s each on 4 vCPUs, summing to 76 s.", "Its runs, timed or not, include those on the perfect crystal, and any on an element, but not those behind its hull of competing phases."]}}